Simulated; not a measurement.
{"material": "Fm-3m LaTe(100) on P6/mmm TaB₂(10-12)", "family": "joints between two conductors", "design": {"substrate": "TaB2", "film": "LaTe", "fit": 1}, "method": "One abrupt interface between two stoichiometric slabs in vacuum, at 0 K, with the film strained to the substrate. Indices are on the axes of each space group's standard setting. Each crystal was relaxed beforehand in r²SCAN+rVV10 in VASP. The learned potential PET-MAD ranked its faces and endings, and with D3 chose the arrangement, and but for magnetic metals and some other magnets set the film's thinning and inner displacements and each slab's far face, which DFT holds as they are. r²SCAN+rVV10 in our DFT code (PAW, 480 eV, dipole correction) relaxed up to 6 Å on each side of the interface, and the same atoms of each slab alone, for up to three pairs of endings. The values are those of the pair with the highest work of separation less the cost of its two cuts, which is the potential's less what the bare slabs gain in DFT.", "check_against_measurements": {"summary": "The works were compared with published values for 30 pairs. The 6 pairs of solid elements, whose values rest on estimated surface energies, were 0.27 J/m² off (root mean square), but the 24 of a metal on a carbide, nitride or boride, mostly measured as liquid drops and then raised by 28% (the median by which the solid metals' calculated surface energies exceed their liquids' measured surface tensions), were 1.3 J/m² too high on average, and their differences hardly beat predicting none (1.15 against 1.26 J/m²). The work functions of 41 faces, nearly all of elements, were 0.31 eV off, and 0.11 eV too low on average. Works between other compounds, and the distance, are unchecked. About a fifth of the library was added after this comparison: most of its magnets, ordered alloys and semimetals, every crystal of over 24 atoms, and those with Pr, Nd or a noble gas.", "properties": {"work of separation": {"bar": "missed, with an error in a change of 1.18 J/m², against a bar of 0.45 and 1.44 for predicting no change", "least_change_taken_as_resolved": "1.45 J/m²"}, "contact potential": {"bar": "missed, with an error in a change of 0.41 eV, against a bar of 0.30 and 0.82 for predicting no change", "least_change_taken_as_resolved": "0.45 eV"}}}, "warnings": ["Nothing tests how far the two crystals would react in time, or whether this interface could be grown. Other faces, endings or oxygen contents can give very different values."], "substrate": {"formula": "TaB2", "space_group": "P6/mmm", "lattice_lengths_A": [3.082, 3.082, 3.31], "face": "(10-12)", "cells_in_the_ending": 1, "outer_planes_before_relaxing": "Ta, B at 0.5 Å, B at 0.9 Å, Ta at 1.4 Å", "on_the_relaxed_bare_face": "each element's outermost atom lies at a depth of 0.0 Å for Ta and 0.0 Å for B", "bare_work_function_eV": 4.15}, "film": {"formula": "LaTe", "space_group": "Fm-3m", "lattice_lengths_A": [6.466, 6.466, 6.466], "face": "(100)", "cells_in_the_ending": 1, "outer_planes_before_relaxing": "LaTe, LaTe at 3.2 Å", "on_the_relaxed_bare_face": "each element's outermost atom lies at a depth of 0.0 Å for Te and 0.6 Å for La", "note": "The lattice lengths are the unstrained crystal's, and the bare levels the strained film's.", "bare_work_function_eV": 3.15}, "fit": "2 cells of LaTe(100) on 2 of TaB₂(10-12), with [010] along [1-210], in 38.7 Å² and 64 atoms; the film is strained by −2.9% and −4.7% in the plane and +0.8% along its normal", "values": {"work_of_separation_J_per_m2": 2.1, "shortest_distance_across_A": 2.94, "contact_potential_eV": -1.0}, "standard_errors": {"work_of_separation_J_per_m2": 0.07, "contact_potential_eV": 0.43, "shortest_distance_across_A": 0.21}, "definitions": {"work_of_separation_J_per_m2": "The energy to part the interface into two relaxed slabs, with the film still strained.", "shortest_distance_across_A": "The shortest distance between an atom of the substrate and one of the film.", "contact_potential_eV": "The film's work function less the substrate's, on the bare faces that join.", "standard_errors": "Rough allowances for tied endings, a field in a slab, charge in r²SCAN's bands or a semimetal's gap on the k-mesh. They aren't statistical, and leave out the method's own error."}, "search": ["the learned potential PET-MAD, with D3's dispersion, relaxed 32 placings of 2 pairs of endings, and has a work of separation of 2.20 J/m² for this one", "TaB₂ ends, before relaxing and in one cell of its face, in Ta, B at 0.5 Å, B at 0.9 Å, Ta at 1.4 Å", "LaTe ends, before relaxing and in one cell of its face, in LaTe, LaTe at 3.2 Å"], "other_endings": ["in the same DFT with TaB₂ ending in B, B at 0.5 Å, Ta at 0.9 Å, B at 1.4 Å, which ranks 0.21 J/m² behind: contact potential −1.86 eV and work of separation 1.96 J/m², with a bare work function of 5.01 eV for TaB₂ and La–B nearest across (its joined cell's furthest atom, of La, moved 1.83 Å; less sure, for a rearranged joined cell)", "another pair of endings ties with the first, in this ranking or in the potential's alone, so its values could have come first"], "bonding": "shortest distance across 2.94 Å (Te–Ta, the film's atom first); contacts within 1.17 times their covalent radii and 0.7 Å of both atoms' shortest: Te–Ta 12.9 per nm² at 2.94–3.48 Å, La–B 15.5 per nm² at 2.99–3.33 Å, La–Ta 12.9 per nm² at 3.19–3.48 Å", "structure": {"cell_A": [[6.164, 0.0, 0.0], [0.0, 6.281, 0.0], [0.0, 0.0, 35.84]], "symbols": "B B Ta B B Ta B B Ta B B Ta B B Ta B B Ta B B Ta B B Ta B B Ta B B Ta B B Ta B B Ta B B Ta B B Ta B B Ta B B Ta La Te La Te La Te La Te La Te La Te La Te La Te", "substrate_atoms": 48, "positions_from_the_learned_potential_A": [[3.08, 4.45, 6.63], [1.54, 5.24, 6.89], [1.54, 2.97, 7.46], [1.54, 0.52, 7.69], [0.0, 1.27, 8.14], [3.08, 5.21, 8.82], [3.08, 2.79, 9.25], [1.54, 3.58, 9.71], [1.54, 1.2, 10.14], [1.54, 5.12, 10.65], [0.0, 5.88, 11.1], [3.08, 3.49, 11.56], [3.08, 1.1, 12.03], [1.54, 1.85, 12.5], [1.54, 5.75, 12.97], [1.54, 3.36, 13.44], [0.01, 4.12, 13.89], [3.08, 1.74, 14.39], [3.08, 5.65, 14.82], [1.54, 0.13, 15.29], [1.54, 4.02, 15.73], [1.54, 1.7, 16.33], [6.16, 2.44, 16.73], [6.12, 0.1, 17.02], [0.0, 4.45, 6.63], [4.62, 5.24, 6.89], [4.62, 2.97, 7.46], [4.62, 0.52, 7.69], [3.08, 1.27, 8.14], [0.0, 5.21, 8.82], [0.0, 2.79, 9.25], [4.62, 3.58, 9.71], [4.62, 1.2, 10.14], [4.62, 5.12, 10.65], [3.08, 5.88, 11.1], [6.16, 3.49, 11.56], [6.16, 1.1, 12.03], [4.62, 1.85, 12.5], [4.62, 5.74, 12.97], [4.62, 3.36, 13.43], [3.08, 4.12, 13.89], [0.0, 1.74, 14.39], [0.0, 5.65, 14.82], [4.62, 0.14, 15.25], [4.62, 4.04, 15.68], [4.62, 1.74, 16.29], [3.08, 2.44, 16.73], [3.12, 0.1, 17.02], [4.62, 1.34, 28.68], [4.62, 4.48, 29.21], [4.62, 4.47, 25.81], [4.62, 1.33, 25.58], [4.62, 1.37, 22.49], [4.62, 4.48, 22.41], [4.62, 3.87, 18.88], [4.62, 0.75, 19.42], [1.53, 4.48, 28.68], [1.53, 1.34, 29.21], [1.54, 1.33, 25.81], [1.54, 4.47, 25.58], [1.54, 4.56, 22.38], [1.54, 1.42, 22.49], [1.54, 1.88, 19.17], [1.54, 5.0, 19.08]], "relaxed_positions_A": [[3.08, 4.45, 6.63], [1.54, 5.24, 6.89], [1.54, 2.97, 7.46], [1.54, 0.52, 7.69], [0.0, 1.27, 8.14], [3.08, 5.21, 8.82], [3.08, 2.79, 9.25], [1.54, 3.58, 9.71], [1.54, 1.2, 10.14], [1.54, 5.12, 10.65], [0.0, 5.88, 11.1], [3.08, 3.49, 11.56], [3.08, 1.12, 12.02], [1.54, 1.86, 12.49], [1.54, 5.76, 12.97], [1.54, 3.39, 13.45], [0.01, 4.14, 13.9], [3.08, 1.76, 14.36], [3.08, 5.68, 14.85], [1.54, 0.17, 15.3], [1.54, 4.05, 15.73], [1.54, 1.75, 16.36], [6.16, 2.47, 16.71], [6.14, 0.16, 17.04], [0.0, 4.45, 6.63], [4.62, 5.24, 6.89], [4.62, 2.97, 7.46], [4.62, 0.52, 7.69], [3.08, 1.27, 8.14], [0.0, 5.21, 8.82], [0.0, 2.79, 9.25], [4.62, 3.58, 9.71], [4.62, 1.2, 10.14], [4.62, 5.12, 10.65], [3.08, 5.88, 11.1], [6.16, 3.49, 11.56], [6.16, 1.12, 12.02], [4.62, 1.86, 12.49], [4.62, 5.77, 12.97], [4.62, 3.39, 13.44], [3.08, 4.14, 13.9], [0.0, 1.76, 14.36], [0.0, 5.68, 14.85], [4.62, 0.16, 15.29], [4.62, 4.06, 15.68], [4.62, 1.77, 16.3], [3.09, 2.47, 16.71], [3.1, 0.16, 17.04], [4.62, 1.31, 28.82], [4.62, 4.45, 29.34], [4.62, 4.45, 25.94], [4.62, 1.31, 25.72], [4.62, 1.32, 22.56], [4.62, 4.45, 22.56], [4.62, 3.89, 18.87], [4.62, 0.74, 19.49], [1.53, 4.45, 28.82], [1.54, 1.31, 29.34], [1.54, 1.31, 25.94], [1.54, 4.45, 25.72], [1.54, 4.51, 22.37], [1.54, 1.37, 22.64], [1.54, 1.8, 19.35], [1.54, 4.93, 19.09]], "largest_force_eV_per_A": 0.042}, "run_times": ["structure search with the learned potential PET-MAD and D3 (64 atoms): 147 s on 16 vCPUs (AMD EPYC).", "r²SCAN+rVV10 relaxation of a slab in our DFT code, 5 runs (16 to 64 atoms): 53 to 289 s each on 16 vCPUs (Intel Xeon).", "r²SCAN+rVV10 single point of a slab in our DFT code, 5 runs (16 to 64 atoms): 32 to 172 s each on 16 vCPUs (Intel Xeon)."]}